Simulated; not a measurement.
{"formula": "SrCa5Br12", "space_group": "C2/m", "property": "Bader charges", "method": {"name": "r²SCAN+rVV10, with Bader's analysis of the density", "program": "our DFT code", "known_error": "In our tests on over 100 crystals, our DFT code's and VASP's mean charges of an element differed by 0.01 e in the median, and by about 0.3 e at most, in perchlorates, where our DFT code's match a calculation with all the electrons."}, "notes": ["A Bader charge is not an oxidation state: in a salt it's usually smaller, and in an alloy it also counts how the atoms share the space.", "Our own script averages the atoms' charges, and gives any maximum of the density on a bond between two like atoms of a non-metal or metalloid to those atoms.", "The remaining notes are on the crystal's structure and ground state.", "The gap of a halide in r²SCAN+rVV10 is typically 25 to 35% too narrow, by our tests."], "values": {"mean_charges_e": {"Sr": 1.58, "Ca": 1.56, "Br": -0.78}, "mean_basin_volumes_Å3": {"Sr": 19.2, "Ca": 13.8, "Br": 41.4}}, "structure": {"cell": {"a": 7.414, "b": 12.84, "c": 12.674, "beta": 101.24}, "sites": [["Sr", "2a", 0, 0, 0], ["Ca", "2d", 0, 0.5, 0.5], ["Ca", "4g", 0, 0.3333, 0], ["Ca", "4h", 0, 0.1666, 0.5], ["Br", "4i", 0.125, 0, 0.3759], ["Br", "4i", 0.3056, 0, 0.8726], ["Br", "8j", 0.126, 0.3335, 0.3774], ["Br", "8j", 0.2165, 0.174, 0.1275]], "relaxed_in": "r²SCAN+rVV10", "starting_structure": "a calculated one from the Alexandria database"}, "ground_state": {"method": "r²SCAN+rVV10", "program": "our DFT code", "energy_above_hull_meV_per_atom": 13, "magnetic_order": "none"}, "run_times": {"this_property": ["Our DFT code, r²SCAN+rVV10 single point with Bader charges (18 atoms, 63 k-points): 15 s on 16 vCPUs (Intel Xeon)."]}}